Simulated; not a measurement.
{"formula": "Cu2PdAl", "space_group": "F-43m", "property": "plasma frequency and Fermi velocity", "method": {"name": "r²SCAN", "program": "The DFT code and BoltzTraP2 26.3.1", "known_error": "In our tests on 28 metals, its plasma frequencies missed the measured ones by 13% in the median and were mostly too high, most of all in the magnets Fe and FeSn, at 1.7 and 2.6 times the measured."}, "notes": ["BoltzTraP2 interpolated the bands from 145 irreducible k-points. The sums over the Fermi surface are at 300 K, without spin–orbit coupling. The plasma frequency is Drude's, unscreened. All electrons are taken to have one mean free path λ, which isn't calculated. Correlations that make electrons heavier are left out."], "structure": {"cell": {"a": 5.916}, "sites": [["Cu", "4a", 0, 0, 0], ["Cu", "4c", 0.25, 0.25, 0.25], ["Pd", "4b", 0.5, 0.5, 0.5], ["Al", "4d", 0.75, 0.75, 0.75]], "relaxed_in": "r²SCAN", "starting_structure": "a calculated one from the Open Quantum Materials Database"}, "values": {"plasma_frequency_eV": 8.81, "rms_fermi_velocity_1e5_m_per_s": 11.2, "resistivity_times_mean_free_path_1e-16_ohm_m2": 7.09}, "ground_state": {"method": "r²SCAN", "program": "dft", "energy_above_hull_meV_per_atom": 74, "magnetic_order": "none"}, "notes_on_the_results": {"notes": ["On their own k-mesh, these sums have 0.31 states per eV and atom at the Fermi level."]}, "run_times": {"this_property": ["r²SCAN single point with band energies, 3 runs (4 atoms, 1,024 k-points): from 10 s (bands at 56 k-points) to 25 s (bands at 320 k-points) on 4 vCPUs (Intel Xeon), summing to 49 s.", "BoltzTraP2, band interpolation and Boltzmann transport, 2 runs (4 atoms, 3 bands): 5 s (56 irreducible k-points) and 6 s (145 irreducible k-points) on 4 vCPUs (AMD EPYC).", "Together these used 4.0 vCPU-minutes."]}}